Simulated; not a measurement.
{"formula": "Bi7IrBr12", "space_group": "R-3m", "property": "orbital make-up of the electronic states", "method": {"name": "r²SCAN+rVV10, with Löwdin's projections of the states", "program": "our DFT code", "known_error": "In our tests on 61 crystals, our DFT code and VASP agreed within 0.05 eV on a centre and 1 point on a share nine times in ten, but another choice of orbitals often changes a share by 10 to 60% of itself, and typically moves a centre by 0.1 eV, or by 0.3 for an early metal's d and 0.7 for a metal's p."}, "notes": ["Our DFT code projects the states on free atoms' orbitals, made orthogonal by Löwdin's method, and our own script averages over energy, so counts and shares are approximate.", "A shell's centre is the mean energy of the middle 80% of its filled states, over all its element's atoms, and its marks are the means around their 10% and 90% points. Its count includes its share of the bonds, so a formally empty shell has one too.", "Energies are from the valence-band top, and states are counted down to −12 eV, or −17 for Bi 6s, Bi 6p and Br 4p. A shell may have gaps between its marks, so its centre is a mean and needn't be a level. Weight in a distant band can pull a mark far out, and the centre too.", "The shares of the highest filled and the lowest empty state are means over any states that are degenerate with them. Those within 0.3 eV can differ, since a flatter band nearby can outweigh that state.", "The rest of the states lies in shells that aren't named, such as most elements' outer s, or in no orbital, as between the atoms. Most metals' empty p shells aren't projected on, so their neighbours' counts and shares take in part of that weight.", "These states are calculated without spin–orbit coupling, which would split Bi 6p, Br 4p and Ir 5d.", "The remaining notes are on the crystal's structure and ground state.", "Without spin–orbit coupling, the gap in r²SCAN+rVV10 of a compound of Pb, Bi or Po can be far wider than the real one, as it is in PbTe and Bi₂Te₃.", "With spin–orbit coupling a gap in r²SCAN+rVV10 is usually too narrow, so it needn't be nearer the real one than the gap without."], "values": {"filled_shells": {"Bi 6s": {"electrons_per_atom": 2.0, "centre_eV": -10.68, "lower_mark_eV": -12.5, "upper_mark_eV": -5.3}, "Bi 6p": {"electrons_per_atom": 2.4, "centre_eV": null, "lower_mark_eV": null, "upper_mark_eV": -0.5}, "Ir 5d": {"electrons_per_atom": 8.1, "centre_eV": -2.49, "lower_mark_eV": -4.6, "upper_mark_eV": -1.8}, "Br 4p": {"electrons_per_atom": 5.3, "centre_eV": -3.18, "lower_mark_eV": -4.8, "upper_mark_eV": -2.0}}, "shares_within_0.3_eV_of_the_valence_band_top_percent": {"Bi 6p": 66, "Br 4p": 28, "Bi 6s": 2, "the rest": 4}, "shares_within_0.3_eV_of_the_conduction_band_bottom_percent": {"Bi 6p": 73, "Br 4p": 16, "Ir 5d": 2, "Bi 6s": 1, "the rest": 8}, "shares_of_the_highest_filled_state_percent": {"Bi 6p": 61, "Br 4p": 33, "Bi 6s": 2, "the rest": 4}, "shares_of_the_lowest_empty_state_percent": {"Bi 6p": 76, "Br 4p": 14, "Bi 6s": 1, "the rest": 9}}, "structure": {"cell": {"a": 14.88, "c": 10.445}, "sites": [["Bi", "3a", 0, 0, 0], ["Bi", "18h", 0.0867, 0.9133, 0.3567], ["Ir", "3b", 0, 0, 0.5], ["Br", "18g", 0.2772, 0, 0.5], ["Br", "18h", 0.0922, 0.9078, 0.8446]], "relaxed_in": "r²SCAN+rVV10", "starting_structure": "a calculated one from the Alexandria database"}, "ground_state": {"method": "r²SCAN+rVV10", "program": "our DFT code", "energy_above_hull_meV_per_atom": 7, "magnetic_order": "none"}, "notes_on_the_results": {"notes": ["Part of Bi 6p lies far down, among the s bands, which pull its lower mark down to −9.1 eV, and can pull its centre too, which comes out at −3.48 eV, so neither is given as a value.", "The remaining notes are on the crystal's structure and ground state.", "The crystal's relaxation began in space group R-3 with 20 atoms in the primitive cell, and ended within 0.03 Å of the higher symmetry of space group R-3m."]}, "run_times": {"this_property": ["Our DFT code, r²SCAN+rVV10 single point with density of states (20 atoms, 3×3×3 k-mesh, 7×7×7 k-mesh for the density of states): 52 s on 16 vCPUs (Intel Xeon)."]}}